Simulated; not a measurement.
{"formula": "BaInGaF6", "space_group": "P3m1", "property": "surface energy and band edges", "of": {"face": "(1 0 -1 1)", "terminations": ["2 F, with Ga at 0.25 Å beneath it as cut", "InF, with F at 0.28 Å beneath it as cut"]}, "method": {"name": "r²SCAN on a slab", "program": "dft"}, "notes": ["The cut breaks 12.7 Ba–F (2.76 to 3.03 Å), 5.1 In–F (2.87 Å) and 2.5 Ga–F (1.90 Å) bonds per nm², besides 7.6 In–F (3.18 Å) contacts, for the two new faces together.", "The slab's two sides differ, so its energy and stress are their means, and any pair of numbers is in the order of the terminations.", "The slab is bare and stoichiometric. A learned potential (PET-OMat) chose its cut.", "The remaining notes are on the crystal's structure and ground state.", "The gap of a halide in r²SCAN is typically 25 to 35% too narrow, by our tests."], "caution": "Some of these results are doubtful; see the notes after them.", "structure": {"cell": {"a": 5.736, "c": 4.709}, "sites": [["Ba", "1a", 0, 0, 0], ["In", "1b", "1/3", "2/3", 0.4682], ["Ga", "1c", "2/3", "1/3", 0.6732], ["F", "3d", 0.5093, 0.4907, 0.9032], ["F", "3d", 0.8302, 0.1698, 0.4653]], "relaxed_in": "r²SCAN", "starting_structure": "a calculated one from the Alexandria database", "slab": {"atoms": 45, "thickness_A": 17.1, "surface_cell": {"a": 5.74, "b": 7.42, "gamma": 112.7}}}, "values": {"mean_surface_energy_J_per_m2": null, "ionisation_energy_eV": null, "electron_affinity_eV": null}, "ground_state": {"method": "r²SCAN", "program": "dft", "energy_above_hull_meV_per_atom": 43, "magnetic_order": "none"}, "notes_on_the_results": {"notes": ["Those differ slightly, which adds to the error of any difference between the runs, and can by itself fail a check.", "As cut, the slab has an electric field inside, from a polar cut or from charge that passes between its sides, and it wasn't relaxed. Another termination of this face needn't have one. Such a field tilts a slab's levels, and makes its energy depend on its thickness. So its figures are unreliable, and none is given as a value."], "on_the_method": {"known_error": "None applies, since it gives no value."}}, "run_times": {"this_property": ["The learned potential PET-OMat, first guess at the structure, which DFT may not use (9 atoms): 11 s on 4 vCPUs (Intel Xeon).", "The learned potential PET-OMat, screening and relaxations of candidate slabs, 6 runs (at most 128 atoms): from 83 s (1 face) to 5.8 min (12 faces) on 16 vCPUs (Intel Xeon), summing to 13 min.", "r²SCAN single point, 18 runs: from 7 s (9 atoms, 1,400 k-points) to 3.3 min (72 atoms, 50 k-points, cell with vacuum) on 16 vCPUs, summing to 14 min.", "r²SCAN single point, 7 runs: from 7 s (9 atoms, 96 k-points) to 41 s (45 atoms, 16 k-points, cell with vacuum) on 4 vCPUs, summing to 92 s.", "r²SCAN single point, 2 runs (45 atoms, cell with vacuum): 65 s (20 k-points) and 3.5 min (120 k-points) on 16 vCPUs (AMD EPYC).", "r²SCAN relaxation in a fixed cell, 4 runs (6 k-points, cell with vacuum): from 43 s (54 atoms, 6 steps) to 2.1 min (81 atoms, 10 steps) on 16 vCPUs (AMD EPYC), summing to 4.7 min.", "r²SCAN single point with band energies, 2 runs (81 atoms, 9 k-points, bands at 17 k-points, cell with vacuum): 2.1 to 2.3 min each on 16 vCPUs (AMD EPYC).", "r²SCAN single point with band energies, 2 runs (9 atoms, bands at 1 k-point): 5 s (48 k-points) and 5 s (80 k-points) on 4 vCPUs (AMD EPYC).", "HSE06 single point (9 atoms, 48 k-points): 9 s on 16 vCPUs (AMD EPYC).", "HSE06 single point (54 atoms, 4 k-points, cell with vacuum): 54 s on 16 vCPUs (AMD EPYC).", "Together these used 11 vCPU-hours.", "These runs were for 8 cuts of its faces together."]}}